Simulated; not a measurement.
{"formula": "Mn5SnO8", "space_group": "P1", "property": "magnetic ordering temperature, exchange couplings and magnons", "method": {"name": "r²SCAN linear response, with a classical Monte Carlo", "program": "The DFT code and UppASD 6.0.2", "known_error": "On insulators it came within a fifth of the measured ordering temperature for 10 of 16 in our first test, but within a quarter for only 3 of 11 in a second, where it gave 0.5 to 5 times the measured one."}, "notes": ["These values belong to the calculated collinear order, which may well not be the real one, and another order would have others.", "The spins are turned slightly, with all the electrons free to relax, and the energy is mapped on E = −Σ J e·e over pairs of unit vectors, so a positive J favours parallel spins.", "The response is on a k-mesh of 256 points, with 292 empty bands and a smearing of 0.1 eV.", "The response leaves out the U with which the crystal was relaxed.", "The Curie–Weiss temperature is much rougher than an ordering temperature, and can have the wrong sign where couplings compete.", "An element's sites are numbered as they come in the structure.", "The values leave out spin–orbit coupling.", "The remaining notes are on the crystal's structure and ground state.", "In our tests on oxides, the gap in r²SCAN with a U missed measured ones by 0.5 eV on average, and was about as often too wide as too narrow.", "r²SCAN+U can choose the wrong magnetic order, or give one to a crystal that really has none."], "caution": "Some of these results are doubtful; see the notes after them.", "values": {"curie_temperature_K": null}, "structure": {"cell": {"a": 6.062, "b": 6.21, "c": 10.523, "alpha": 87.8, "beta": 73.56, "gamma": 61.61}, "sites": [["Mn", "1a", 0, 0, 0], ["Mn", "1a", -0.009, 0.2424, 0.2444], ["Mn", "1a", -0.0002, 0.9746, 0.5007], ["Mn", "1a", 0.0062, 0.73, 0.744], ["Mn", "1a", 0.0106, 0.4825, 0.4978], ["Mn", "1a", 0.3787, 0.5608, 0.185], ["Mn", "1a", 0.3899, 0.04, 0.6869], ["Mn", "1a", 0.4814, 0.0102, 0.0032], ["Mn", "1a", 0.49, 0.4858, 0.5015], ["Mn", "1a", 1.0005, 0.4852, 0.9984], ["Sn", "1a", 0.605, 0.9224, 0.3113], ["Sn", "1a", 0.6104, 0.4298, 0.8104], ["O", "1a", 0.2145, 0.6272, 0.8776], ["O", "1a", 0.2212, 0.3854, 0.1122], ["O", "1a", 0.2222, 0.129, 0.3794], ["O", "1a", 0.231, 0.8448, 0.6361], ["O", "1a", 0.2666, 0.1158, 0.8882], ["O", "1a", 0.2673, 0.6115, 0.3887], ["O", "1a", 0.2623, 0.8978, 0.1153], ["O", "1a", 0.2697, 0.3777, 0.617], ["O", "1a", 0.7285, 0.8795, 0.1116], ["O", "1a", 0.7322, 0.1058, 0.8809], ["O", "1a", 0.7313, 0.5971, 0.3835], ["O", "1a", 0.7377, 0.3582, 0.6137], ["O", "1a", 0.7541, 0.1038, 0.3722], ["O", "1a", 0.7836, 0.6009, 0.8686], ["O", "1a", 0.7785, 0.3685, 0.105], ["O", "1a", 0.7888, 0.8243, 0.6305]], "relaxed_in": "r²SCAN+U (U = 1.7 eV on Mn)", "starting_structure": "a calculated one from the Materials Project"}, "ground_state": {"method": "r²SCAN+U", "program": "dft", "energy_above_hull_meV_per_atom": 85, "magnetic_order": "ferrimagnetic"}, "notes_on_the_results": {"notes": ["Since this calculation closes the gap, none of the figures below is given as a value.", "In this calculation it is a metal, although the ground state has a gap, so what follows are a metal's couplings and may be far from the insulator's. Its spins are Mn1 4.89, Mn2 4.85, Mn3 4.82, Mn4 4.08, Mn5 4.88, Mn6 4.74, Mn7 4.74, Mn8 3.94, Mn9 3.95 and Mn10 4.08 μB, with what they induce around them. The moment on O8 (0.12 μB) counts as induced, and not as a spin.", "The chief couplings in meV, each with the first atom's number of such neighbours and how their spins lie: Mn3–Mn4 −19.1 (1 at 2.93 Å, opposed); Mn5–Mn9 −22.1 (1 at 2.93 Å, opposed); Mn2–Mn10 −18.6 (1 at 2.95 Å, opposed); Mn1–Mn8 −18.0 (1 at 2.96 Å, opposed); Mn1–Mn2 −18.7 (1 at 3.00 Å, opposed); Mn1–Mn10 −4.6 (1 at 3.01 Å, parallel); Mn3–Mn5 −15.8 (1 at 3.03 Å, opposed); Mn3–Mn7 −19.1 (1 at 3.49 Å, opposed); Mn2–Mn6 −15.4 (1 at 3.51 Å, opposed); Mn1–Mn6 −13.7 (1 at 3.56 Å, parallel); Mn5–Mn6 −16.4 (1 at 3.58 Å, opposed); Mn6–Mn8 −14.7 (1 at 3.68 Å, opposed); Mn7–Mn10 −18.6 (1 at 3.75 Å, opposed). They are chosen by strength, number and nearness, and the strongest left out is Mn1–Mn7 −16.6 (1 at 3.55 Å, opposed).", "All of one atom's couplings add up to: Mn1 +26.0, Mn2 +84.1, Mn3 +81.3, Mn4 +25.8, Mn5 +32.1, Mn6 +40.6, Mn7 +37.3, Mn8 +49.3, Mn9 +46.6, Mn10 +51.3 meV. In such a sum each counts as positive where it favours this order. The model fades them out between 7 and 14 Å, and each sum is of the faded ones, though the chief couplings are given whole. Couplings that aren't listed change these sums markedly. In the model, parallel spins lie 74 meV per spin above this order, with the structure held.", "Cooled in UppASD, the model ends in a spiral or canted state, 2.7 meV per spin below this order. That gain is 10.1% of the cooled state's energy. In that state the Mn3–Mn7 pairs at 3.49 Å that are opposed in this order have a mean cosine of +0.49, and the Mn2–Mn6 pairs at 3.51 Å that are opposed in this order have a mean cosine of +0.15.", "In a classical Monte Carlo (UppASD) the cooled state orders at 78 K, against 210 K in mean field. That state isn't the collinear order that was calculated. Couplings from small turns may not hold so far from the calculated order, so they suggest only that turning some spins would lower it. The Curie–Weiss temperature is −401 K.", "The remaining notes are on the crystal's structure and ground state.", "Another structure of this formula, one built by analogy in space group R-3m, lies 50 meV per atom below the crystal.", "Its opposed Mn moments are equal, as in an antiferromagnet, and it counts as ferrimagnetic only because no symmetry relates their sites."]}, "run_times": {"this_property": ["r²SCAN single point (28 atoms, 60 k-points, spin-polarised, light settings): 78 s on 16 vCPUs (Intel Xeon).", "r²SCAN single point with exchange couplings (28 atoms, 256 k-points, spin-polarised): 3.0 h on 32 vCPUs (Intel Xeon).", "UppASD, classical Heisenberg Monte Carlo temperature scan with the model's ground state (10 spins and 1,751 couplings per cell, supercells of some thousands of spins): 38 s on 16 vCPUs (Intel Xeon).", "Together these used 96 vCPU-hours."]}}